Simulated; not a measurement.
{"formula": "BaY2Rh9", "space_group": "R-3m", "property": "optical response and colour of a metal", "method": {"name": "r²SCAN", "program": "dft", "known_error": "In our tests on 21 metals, its reflectance near 633 nm missed the measured one by 4 percentage points in the median, but by 19 to 28 in copper, TiN and AuAl₂, and in an earlier test by 38 in VN."}, "notes": ["The spectrum is that of independent particles, without local fields or spin–orbit coupling. The free electrons' damping isn't calculated, but taken as 0.1 eV. The transitions between bands are smeared by 0.1 eV, and their lifetimes, which would smooth peaks and dips, are left out.", "A reflectance is a flat surface's at normal incidence, and the colour is that of its mirror reflection in daylight. They and ε are means over polarisations. The film is free-standing and has that mean ε, and the sunlight is AM1.5G. The sphere is far smaller than the wavelength, and a value for a range is a mean over photon energy.", "The lowest plasmon is taken as the first energy at which ε₁ rises through zero with an ε₂ under 2, or under 5 if that zero is sharp. The strongest peak of energy loss can lie far higher. Over 8 eV ε₁ often grazes zero, so the plasmon can be many eV wide, and another zero could have counted. Its energy hasn't been tested against measurement."], "values": {"unscreened_plasma_energy_of_free_electrons_eV": 3.5, "least_unscreened_plasma_energy_over_polarisations_eV": 3.1, "polarisation_of_plasmon_and_onset": "across c", "lowest_plasmon_eV": 10.08, "interband_onset_eV": null, "reflectance_percent": {"450 nm": 58, "550 nm": 67, "633 nm": 69, "650 nm": 69}, "permittivity_at_633_nm": {"ε1": -14, "ε2": 30}, "interband_ε2": {"0.5 eV": 96, "0.75 eV": 73, "1 eV": 55, "1.25 eV": 48, "1.5 eV": 40, "2 eV": 28, "3 eV": 14, "5 eV": 6.5}, "plasmonic_quality_−ε1/ε2_at_633_nm": 0.46, "colour_CIELAB": {"L*": 86, "a*": 0, "b*": 6, "C*": 6}, "sunlight_absorbed_by_an_opaque_piece_percent": 32, "daylight_through_a_10_nm_film_percent": 18, "width_of_hyperbolic_range_eV": 0.0, "absorption_of_a_small_sphere_in_water_um2_per_um3": {"400 to 700 nm": 13, "700 to 1350 nm": 3.3}, "mean_interband_ε2_from_800_to_2500_nm": 59}, "structure": {"cell": {"a": 5.312, "c": 26.031}, "sites": [["Ba", "3a", 0, 0, 0], ["Y", "6c", 0, 0, 0.1389], ["Rh", "3b", 0, 0, 0.5], ["Rh", "6c", 0, 0, 0.3327], ["Rh", "18h", 0.1667, 0.8333, 0.2493]], "relaxed_in": "r²SCAN", "starting_structure": "a guess, made by putting other elements into a known structure and scaling its cell"}, "ground_state": {"method": "r²SCAN", "program": "dft", "energy_above_hull_meV_per_atom": 27, "magnetic_order": "none"}, "notes_on_the_results": {"notes": ["The free electrons' plasma energy is 3.50 eV (3.7 across c and 3.1 along c). The plasmon is given for light polarised across c, where the crystal conducts best. With the transitions between bands, the lowest plasmon lies at 10.08 eV, where that polarisation's ε₁ rises through zero and ε₂, with the free electrons' part, is 1.5.", "For light polarised across c, the ε₂ of the transitions between bands is already over 1 at 0.3 eV, the lowest energy that is looked at, so no onset is given. A clear window, in which it stays under 1 just above the plasmon, is looked for only where the plasmon lies under 5 eV.", "At 633 nm, depending on the polarisation, it reflects 66% across c and 75% along c, a contrast of 8 points by the unrounded values.", "The absorption of a small sphere of it in water has no strong, clear peak between 0.5 and 5 eV, but rises to 83 μm² per μm³ by 5 eV. The sphere's plasmon needs ε₁ near −3.5 and a small ε₂.", "From 0.91 eV to 1.12 eV, ε₁ is negative for one polarisation and positive for another. But to count as hyperbolic it has to be larger in size than ε₂ in both, and no such range is 0.05 eV wide. Within that stretch it comes nearest at 1.04 eV, where ε is −12 + 50i across c and 4.2 + 66i along c."]}, "run_times": {"this_property": ["r²SCAN single point with independent-particle optics (12 atoms, 256 k-points, 218 bands, k·p interpolation between the k-points): 1.9 min on 4 vCPUs (Intel Xeon)."]}}